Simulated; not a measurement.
{"formula": "C17H12MnNO4", "space_group": "P-1", "property": "relaxed structure and formation energy", "method": {"name": "r²SCAN+rVV10", "program": "dft", "known_error": "On molecular and organic crystals with hydrogen in our tests, none with a Hubbard U, it put 14 formation energies 0.1 eV per atom below their measured enthalpies, and made volumes 5% too small, on average. Its competing phases and elements may have used any of our builds. Put on one zero, their energies agreed within 0.13 meV per atom in nine of ten, but about one magnetic run in fifty ended in another state."}, "notes": ["The hull is built from a list of measured and predicted phases of these elements, in the same method. Most of those were relaxed by a learned potential and then loosely by DFT, which in a few left the potential's cell as it was.", "In our tests the cohesive energies of 22 transition metals missed by 0.4 eV per atom on average, and a compound carries its elements' errors in proportion.", "The formation energy leaves out zero-point energy, which matters with so much hydrogen.", "The cohesive energy is relative to free atoms, and not to free molecules.", "An organic compound can lie far above the hull and still keep, since its bonds change only over high barriers.", "The groups are judged by their atoms' distances, and leave out bonds to metals.", "A label such as H1 counts that element's sites, in the structure's order.", "The formation energy is relative to N₂ molecules, H₂ molecules, antiferromagnetic δ-Mn (lower in r²SCAN+rVV10 than its usual form), graphite and O₂ molecules.", "Our list of phases has no other structure of this formula, so none was compared.", "In a crystal of molecules, the gap in r²SCAN+rVV10 was typically 35 to 45% narrower than by G₀W₀ in our tests."], "structure": {"cell": {"a": 7.41, "b": 9.357, "c": 11.104, "alpha": 103.68, "beta": 101.25, "gamma": 98.83}, "sites": [["N", "2i", 0.1689, 0.2701, 0.0633], ["H", "2i", 0.0825, 0.6791, 0.4469], ["H", "2i", 0.1205, 0.4339, 0.7704], ["H", "2i", 0.2702, 0.9413, 0.5027], ["H", "2i", 0.2698, 0.0782, 0.3391], ["H", "2i", 0.252, 0.4822, 0.5405], ["H", "2i", 0.2877, 0.3963, 0.9602], ["H", "2i", 0.2941, 0.565, 0.1764], ["H", "2i", 0.2695, 0.234, 0.5767], ["H", "2i", 0.3377, 0.7587, 0.6328], ["H", "2i", 0.3904, 0.1269, 0.18], ["H", "2i", 0.458, 0.2134, 0.6933], ["H", "2i", 0.4951, 0.2379, 0.5468], ["Mn", "2i", 0.0637, 0.8639, 0.9131], ["C", "2i", -0.0094, 0.2329, 0.2516], ["C", "2i", 0.0302, 0.2477, 0.8415], ["C", "2i", 0.029, 0.3239, 0.7466], ["C", "2i", 0.0822, 0.7401, 0.3755], ["C", "2i", 0.0856, 0.8975, 0.1878], ["C", "2i", 0.1692, 0.3113, 0.9604], ["C", "2i", 0.1873, 0.8865, 0.4059], ["C", "2i", 0.2084, 0.7376, 0.9474], ["C", "2i", 0.1885, 0.9645, 0.3142], ["C", "2i", 0.2654, 0.9809, 0.8938], ["C", "2i", 0.3263, 0.339, 0.169], ["C", "2i", 0.3762, 0.4949, 0.2187], ["C", "2i", 0.3698, 0.5323, 0.6227], ["C", "2i", 0.4192, 0.6875, 0.6738], ["C", "2i", 0.4198, 0.2717, 0.6208], ["C", "2i", 0.4289, 0.2471, 0.2222], ["C", "2i", 0.4712, 0.4391, 0.6764], ["O", "2i", 0.0251, 0.3002, 0.3577], ["O", "2i", 0.0925, 0.9724, 0.0996], ["O", "2i", 0.3073, 0.6582, 0.9695], ["O", "2i", 0.3951, 0.0497, 0.8755]], "relaxed_in": "r²SCAN+rVV10", "before_relaxation": {"source": "a measured one from the Crystallography Open Database", "space_group": "P-1", "cell": {"a": 7.737, "b": 9.483, "c": 11.309, "alpha": 101.85, "beta": 102.51, "gamma": 101.48}, "sites": [["N", "2i", 0.1763, 0.2666, 0.0608], ["H", "2i", 0.0644, 0.6959, 0.4365], ["H", "2i", 0.1309, 0.4077, 0.7627], ["H", "2i", 0.2576, 0.9329, 0.484], ["H", "2i", 0.2711, 0.0597, 0.3302], ["H", "2i", 0.2746, 0.4845, 0.5529], ["H", "2i", 0.283, 0.3797, 0.9607], ["H", "2i", 0.2987, 0.5473, 0.1835], ["H", "2i", 0.3007, 0.2376, 0.5886], ["H", "2i", 0.3409, 0.7364, 0.6422], ["H", "2i", 0.4124, 0.1495, 0.181], ["H", "2i", 0.4804, 0.2291, 0.6855], ["H", "2i", 0.4908, 0.2561, 0.5518], ["Mn", "2i", 0.0538, 0.8669, 0.9171], ["C", "2i", 0.0004, 0.2261, 0.2465], ["C", "2i", 0.0431, 0.2393, 0.8402], ["C", "2i", 0.0475, 0.313, 0.7447], ["C", "2i", 0.066, 0.7488, 0.3738], ["C", "2i", 0.081, 0.9005, 0.1863], ["C", "2i", 0.1808, 0.3037, 0.9585], ["C", "2i", 0.182, 0.888, 0.4011], ["C", "2i", 0.1863, 0.7387, 0.9516], ["C", "2i", 0.1901, 0.9634, 0.3093], ["C", "2i", 0.2586, 0.9813, 0.8981], ["C", "2i", 0.3329, 0.3386, 0.1673], ["C", "2i", 0.3724, 0.4895, 0.2191], ["C", "2i", 0.3749, 0.5294, 0.6252], ["C", "2i", 0.4144, 0.6785, 0.6777], ["C", "2i", 0.4337, 0.2769, 0.6206], ["C", "2i", 0.4393, 0.2535, 0.2177], ["C", "2i", 0.4787, 0.4421, 0.6757], ["O", "2i", 0.0291, 0.2888, 0.3493], ["O", "2i", 0.0922, 0.9746, 0.0994], ["O", "2i", 0.2757, 0.6579, 0.9714], ["O", "2i", 0.3873, 0.0457, 0.8799]]}}, "values": {"formation_energy_eV_per_atom": -0.218, "energy_above_hull_meV_per_atom": 246, "cohesive_energy_eV_per_atom": 5.32, "band_gap_eV": 2.42, "gap_is_direct": true, "least_direct_gap_eV": 2.42, "density_g_per_cm3": 1.62, "volume_Å3_per_atom": 10.25, "magnetic_order": "none", "covalent_groups_of_non_metals_per_formula_unit": {"C14H12NO": 1, "CO": 3}, "dimensions_of_bonding": 0, "is_polar": false, "nearest_neighbours_Å": {"H–C": 1.08, "C–O": 1.15, "N–C": 1.29, "C–C": 1.38, "Mn–C": 1.77}, "neighbours": {"N": "2 C at 1.29 and 1.42 Å (117° apart) and 1 Mn at 2.07 Å", "H1, H2, H3, H4, H5, H6, H7, H8, H9, H10, H11 and H12": "1 C at 1.08 to 1.09 Å", "Mn": "3 C (2 at 1.77 and 1 at 1.79 Å), 2 O at 2.03 and 2.07 Å and 1 N at 2.07 Å [MnC₃O₂N octahedron, uneven bonds, angles 78 to 98°]", "C1, C8 and C10": "1 O at 1.15 Å and 1 Mn at 1.77 to 1.79 Å (O–C–Mn 176 to 178°)", "C2 and C17": "3 C at 1.40 to 1.50 Å", "C3, C4, C7, C9, C12, C13, C14 and C16": "1 H at 1.08 to 1.09 Å and 2 C at 1.38 to 1.40 Å (C–C–C 119 to 121°)", "C5": "1 O at 1.34 Å and 2 C at 1.40 and 1.42 Å", "C6": "1 H at 1.09 Å, 1 N at 1.29 Å and 1 C at 1.44 Å (N–C–C 125°)", "C11": "2 C at 1.39 Å and 1 N at 1.42 Å", "C15": "3 H at 1.09 Å and 1 C at 1.50 Å", "O1, O3 and O4": "1 C at 1.15 Å", "O2": "1 C at 1.34 Å and 2 Mn at 2.03 and 2.07 Å"}, "shortest_distances_of_other_pairs_Å": {"Mn–Mn": 3.2}, "lowest_mixture_of_other_formulas": [{"formula": "C", "share_of_atoms": 0.457}, {"formula": "NH3·H2O", "space_group": "Pbca", "share_of_atoms": 0.2, "formation_energy_eV_per_atom": -0.675}, {"formula": "CH4", "space_group": "I-43m", "share_of_atoms": 0.143, "formation_energy_eV_per_atom": -0.258, "structure_is_from": "the Materials Project"}, {"formula": "MnO(OH)", "space_group": "P2_1/c", "share_of_atoms": 0.114, "formation_energy_eV_per_atom": -1.754, "structure_is_from": "the Materials Project"}, {"formula": "H2O", "space_group": "R-3", "share_of_atoms": 0.086, "formation_energy_eV_per_atom": -1.067, "structure_is_from": "the Materials Project"}], "energy_above_that_mixture_meV_per_atom": 246}, "measured": ["Measured at 100 K: a = 7.737 Å, b = 9.483 Å, c = 11.309 Å, α = 101.85°, β = 102.51° and γ = 101.48° (Mokolokolo et al., Zeitschrift für Kristallographie - New Crystal Structures, 2016; COD 8106954). The relaxed volume is 6.4% smaller. In the measured cell, the relaxed fractional coordinates put every atom within 0.28 Å of its measured place."], "notes_on_the_results": {"notes": ["DFT reaches this structure both by itself and after a learned potential has taken the relaxation's first steps. No distortion of lower symmetry was looked for, except any that an order of spins or orbitals brings, so the crystal may be unstable against one.", "Its volume ends 6% smaller than in the measured structure from which it began. The calculation leaves out thermal and zero-point expansion.", "Through its 1 N and 2 O, Mn shares an edge with 1 Mn. That count leaves out C.", "The strongest bonds, judged by their lengths, form separate Mn₂C₃₄O₈N₂H₂₄ groups, and the shortest contact between those is H–H at 2.39 Å. Between atoms other than H it is O–O at 3.12 Å.", "No moments survive from a start with parallel spins.", "The band gap is direct, at the zone-boundary point k = (0, 0.5, −0.5). The conduction bands are as low at Γ, to within 0.01 eV. Here k is in the reciprocal axes of the conventional cell."]}, "run_times": {"relaxation_and_ground_state": ["The learned potential PET-OMat, first guess at the structure, which DFT may not use (70 atoms): 38 s on 4 vCPUs (AMD EPYC).", "r²SCAN+rVV10 single point, 2 runs (70 atoms, spin-polarised): 11 s (12 k-points) and 28 s (18 k-points) on 16 vCPUs.", "r²SCAN+rVV10 relaxation, 4 runs (70 atoms): from 7 s (12 k-points, 2 steps) to 71 s (12 k-points, 15 steps) on 16 vCPUs, summing to 3.0 min.", "r²SCAN+rVV10 single point with band energies, 2 runs (70 atoms, 12 k-points): 21 s (bands at 52 k-points) and 41 s (bands at 86 k-points) on 16 vCPUs (Intel Xeon).", "Together these used 77 vCPU-minutes."]}}